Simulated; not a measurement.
{"formula": "Pb5ZrTi4O15", "space_group": "Cmm2", "property": "point defect", "of": {"defect": "Ti vacancy", "site": ["Ti", "4e", 0, 0.2991, 0.4461]}, "method": {"name": "HSE06 supercell at one k-point, with the atoms held where r²SCAN left them after a search in PBEsol, and corrected for its size", "program": "VASP 6.6.1, with our DFT code for the band gap and the permittivities, and pydefect 0.10.1 for the correction"}, "notes": ["At a charge of −2 or above, the vacancy's holes can bond the anions around it in many ways. So further starting structures brought those anions together, or moved one towards the empty site. The most promising new structures, if any, were also relaxed in r²SCAN, and count where it finds them clearly lower. A still lower one isn't ruled out.", "Only the nearest neighbours are listed, so longer bonds may be left out.", "In such a compound of Pb and Ti, HSE06's gap may be too wide as well as too narrow, and the levels' depths err with it.", "The remaining notes are on the crystal's structure and ground state.", "The gap in r²SCAN is typically 20 to 30% too narrow, by our tests."], "caution": "Some of these results are doubtful; see the notes after them.", "structure": {"cell": {"a": 5.526, "b": 27.645, "c": 4.381}, "sites": [["Pb", "2a", 0, 0, 0], ["Pb", "4e", 0, 0.2004, -0.0056], ["Pb", "4e", 0, 0.3974, 0.9962], ["Zr", "2b", 0, 0.5, 0.4433], ["Ti", "4e", 0, 0.1025, 0.4478], ["Ti", "4e", 0, 0.2991, 0.4461], ["O", "2b", 0, 0.5, 0.8924], ["O", "4c", 0.25, 0.25, 0.3507], ["O", "4e", 0, 0.103, 0.8459], ["O", "4e", 0, 0.2997, 0.8443], ["O", "8f", 0.2403, 0.0529, 0.3517], ["O", "8f", 0.2484, 0.3485, 0.3477]], "relaxed_in": "r²SCAN", "starting_structure": "a calculated one from the Materials Project"}, "values": {"host_band_gap_eV": 3.21, "stable_charges": [1, 0, -1, -4], "transition_levels": [{"charges": "+1/0", "above_valence_band_eV": 0.35, "below_conduction_band_eV": 2.85}, {"charges": "0/-1", "above_valence_band_eV": 0.68, "below_conduction_band_eV": 2.52}, {"charges": "-1/-4", "above_valence_band_eV": 0.74, "below_conduction_band_eV": 2.47}]}, "ground_state": {"method": "r²SCAN", "program": "our DFT code", "energy_above_hull_meV_per_atom": 10, "magnetic_order": "none"}, "notes_on_the_results": {"notes": ["Charges from +4 to −4 were calculated, in a supercell of 100 atoms whose images lie 10.4 Å apart. There, at one mean-value k-point, away from Γ, VASP relaxed 58 defect structures with PBEsol, and then, with r²SCAN, the best at each charge that the defect held. A relaxation stops, often at its first step in the second functional, once it is predicted to gain under 4 meV more in the first or 8 meV in the second, and that gain is counted. One that runs out of steps may have up to 50 meV left. The size correction (after Kumagai and Oba) uses a static permittivity of 19 to 84 by axis. Of two sites it is on the one that is lowest at a charge of −4, by 0.24 eV in PBEsol. Its other charges were started only there, and on another site its levels may differ.", "VASP then ran HSE06 on seven of the defect's structures and on the perfect cell, with the atoms held. Those are the states that were stable in r²SCAN or might become so, and the hybrid hasn't tested any other charge. The valence-band top is the perfect cell's highest level, moved by r²SCAN's step from its k-point to the true top, and the gap of 3.2 eV is HSE06's by our DFT code. These values leave out spin–orbit coupling, which narrows the ground state's gap by 0.03 eV.", "As the Fermi level rises through the gap, the defect's charge goes from +1 to 0, then −1, then −4. (+1/0) lies 0.35 eV above the valence-band top and 2.85 eV below the conduction-band bottom. (0/−1) lies 0.68 eV above the valence-band top and 2.52 eV below the conduction-band bottom. (−1/−4) lies 0.74 eV above the valence-band top and 2.47 eV below the conduction-band bottom. It takes more than one electron at once (negative U), and there the charge −2 lies 0.42 eV higher and −3 lies 0.49 eV higher.", "Counting from the valence-band top, the study from r²SCAN's energies, in the same gap, has (+1/0) at 0.35 eV; (0/−4) at 0.56 eV.", "At a charge of −4, its 5 nearest O (at first 1.74 to 1.98 Å away) move by 0.2 to 0.5 Å outwards. At a charge of −1, with one unpaired electron and 84% of the atoms' spin on two O, one O atom nearby moves 1.5 Å, and then has 1 O at 1.36 Å. At a charge of 0, one O atom nearby moves 1.8 Å, into the empty site, and then has 2 O at 1.46 Å. At a charge of +1, with one unpaired electron and 83% of the atoms' spin on three O, one O atom nearby moves 1.8 Å, into the empty site, and then has 2 O at 1.37 Å.", "At a charge of −1, HSE06 leaves a force of 1.6 eV/Å, net of any in the perfect cell, on an atom, so that state might gain up to some tenths of an eV by relaxing."], "on_the_method": {"known_error": "This sort of defect wasn't checked systematically, but donors' levels deeper than 0.1 eV were 0.3 eV from measured ones on average, and anion vacancies' 0.5 eV."}}, "run_times": {"this_property": ["Our DFT code, r²SCAN single point (25 atoms, 30 k-points): 22 s on 4 vCPUs (AMD EPYC).", "Our DFT code, HSE06 single point with band energies (25 atoms, 30 k-points, bands at 4 k-points): 4.1 min on 16 vCPUs (AMD EPYC).", "Our DFT code, r²SCAN single point with band energies (25 atoms, 72 k-points, bands at 4 k-points): 44 s on 4 vCPUs (AMD EPYC).", "Our DFT code, r²SCAN DFPT Γ-point phonons, permittivity and Born charges with their ground state (25 atoms, 30 k-points, further k-points of its own for the field's response): 2.4 min on 16 vCPUs (AMD EPYC).", "Our DFT code, r²SCAN DFPT Γ-point phonons with their ground state (25 atoms, 100 k-points): 3.1 min on 16 vCPUs (AMD EPYC).", "pydefect, finite-size charge corrections, 73 runs: 2 to 12 s each on 4 vCPUs, summing to 4.0 min.", "Its runs, timed or not, include those on the perfect crystal, and the semilocal search for the defect's structures."]}}